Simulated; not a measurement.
{"formula": "FeRh5Al4", "space_group": "P4/mmm", "property": "plasma frequency and Fermi velocity", "method": {"name": "r²SCAN", "program": "The DFT code and BoltzTraP2 26.3.1", "known_error": "In our tests on 28 metals, its plasma frequencies missed the measured ones by 13% in the median and were mostly too high, most of all in the magnets Fe and FeSn, at 1.7 and 2.6 times the measured."}, "notes": ["BoltzTraP2 interpolated the bands from 952 irreducible k-points. The sums over the Fermi surface are at 300 K, without spin–orbit coupling. The plasma frequency is Drude's, unscreened. All electrons are taken to have one mean free path λ, which isn't calculated. Correlations that make electrons heavier are left out.", "These are the figures of the magnetic order that is given, and can change much with that order.", "The remaining notes are on the crystal's structure and ground state.", "r²SCAN puts the magnetic metals Cr, Fe and Co too low in energy beside many of their compounds, so one that has been made can seem unstable, most of all where that element is among its competing phases.", "r²SCAN can give a metal moments that are too large, or that the real one lacks, and can choose the wrong order."], "structure": {"cell": {"a": 2.976, "c": 14.947}, "sites": [["Fe", "1a", 0, 0, 0], ["Rh", "1d", 0.5, 0.5, 0.5], ["Rh", "2h", 0.5, 0.5, 0.102], ["Rh", "2h", 0.5, 0.5, 0.3013], ["Al", "2g", 0, 0, 0.1997], ["Al", "2g", 0, 0, 0.4]], "relaxed_in": "r²SCAN", "starting_structure": "a calculated one from the Alexandria database"}, "values": {"plasma_frequency_eV": 3.97, "rms_fermi_velocity_1e5_m_per_s": 5.67, "resistivity_times_mean_free_path_1e-16_ohm_m2": 21.1, "lowest_plasma_frequency_eV": 3.42, "highest_plasma_frequency_eV": 4.22, "resistivity_times_mean_free_path_along_best_axis_1e-16_ohm_m2": 17.8, "resistivity_times_mean_free_path_along_worst_axis_1e-16_ohm_m2": 33.4, "spin_polarisation_of_current_percent": 42}, "ground_state": {"method": "r²SCAN", "program": "dft", "energy_above_hull_meV_per_atom": 10, "magnetic_order": "ferromagnetic"}, "notes_on_the_results": {"notes": ["The plasma frequency is 4.22 eV in the ab plane and 3.42 along c, with a root mean square of 3.97.", "The resistivity times λ is 17.8 × 10⁻¹⁶ Ω m² in the ab plane and 33.4 along c, with a harmonic mean of 21.1.", "The mean plasma frequency is 3.35 eV for the majority spin and 2.14 eV for the minority spin, which add in squares. In these sums the two spins have 0.09 and 0.16 states per eV and atom, with root-mean-square velocities of 8.03 and 3.80 × 10⁵ m/s. With one relaxation time, the current's spin polarisation is 42%, in favour of the majority spin."]}, "run_times": {"this_property": ["r²SCAN single point with band energies, 8 runs (10 atoms, 676 k-points, spin-polarised): from 14 s (bands at 70 k-points) to 27 s (bands at 320 k-points) on 16 vCPUs (AMD EPYC), summing to 2.8 min.", "BoltzTraP2, band interpolation and Boltzmann transport, 4 runs (10 atoms): from 21 s (21 bands, 156 irreducible k-points) to 35 s (21 bands, 952 irreducible k-points) on 4 vCPUs (AMD EPYC), summing to 1.8 min.", "Together these used 53 vCPU-minutes."]}}